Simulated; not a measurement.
{"material": "amorphous SiO₂/largely crystalline HfO₂ with an oxide layer of 50% Ta and 50% Y", "family": "dipole layers between amorphous silica and largely crystalline hafnia", "design": {"dopant": "Y", "codopant": "Ta", "share": 50}, "added_cations_1e14_per_cm2": {"Ta": 3.63, "Y": 3.63}, "method": "Learned potentials made this structure. NEP89 quenched the two films, and PET-MAD relaxed them, and then, with every mass set to 25 u, melted the middle of the stack at 5000 K, held it at 3200 K for 4.5 ps, cooled it to 1400 K in 9 ps and then to 100 K, and relaxed it. r²SCAN at 500 eV (PAW, Γ point, dipole correction) then relaxed it for up to 12 steps, towards 0.12 eV/Å. Atoms tagged 0 stayed where the potentials put them, and those tagged 2 moved as one body. The undoped stacks' and crystalline oxides' values were calculated beforehand in the DFT code, with the same PAW files. A threshold shift is the vacuum step of a blank, which is the same stack with a layer of HfO₂, less this stack's.", "check_against_measurements": "This method missed its check: for six elements, differences between mean shifts were 0.32 V off, where 0.25 was allowed and predicting no change gives 0.44. That supports a large change's direction, and not its size. The other quantities are unchecked. Measured with Y alone, in other stacks: −0.14 V for 0.1 nm of its oxide, and −0.22 V for 0.7 nm (Zheng et al., IEEE Transactions on Electron Devices, 2022).", "limits": "There is no silicon channel, gate metal or fixed charge, and the layer was put at the interface by hand. The potentials have no explicit long-range electrostatics. PET-MAD's energies favour large dipoles more than r²SCAN's do, so it probably exaggerates differences between layers. The slab's free faces can set its gap. The melt's height is fixed by an assumed volume for each oxide, which the added thickness mostly repeats.", "note": "This is one small glass. Its step scatters from glass to glass by 0.6 to 1.2 V, depending on the layer, so only the mean of many is a prediction. A state's shares are as the DFT code divides it among the atoms, and another division would give other shares.", "zero_of_the_shifts": "The blank only adds HfO₂ to HfO₂, which should shift nothing, yet its vacuum step lies 0.26 ± 0.05 V from that of the stack with no layer, for an unknown cause. So the zero of these shifts is unsure by about that much, and those from the blank were mostly more negative than the measured ones. This layer's mean shift is negative from the blank and positive from the stack with no layer, so the calculation doesn't show which way it moves a threshold.", "threshold_shift_of_all_cells_V": {"mean": -0.255, "standard_error": 0.076, "cells": 125, "mean_from_the_stack_with_no_layer": 0.014}, "r2SCAN": {"vacuum_step_hafnia_less_silica_eV": -1.101, "slab_gap_eV": 3.638, "highest_filled_state_shares": {"Si": 0.03, "O": 0.95, "Hf": 0.01, "Y": 0.01, "Ta": 0.01}, "lowest_empty_state_shares": {"Si": 0.06, "O": 0.37, "Hf": 0.0, "Y": 0.0, "Ta": 0.57}, "threshold_shift_V": -0.525, "largest_force_left_eV_per_angstrom": 0.176, "dopants": {"Ta": {"effective_coordination_number": 5.45, "oxygen_bond_angstrom": 1.965, "share_of_its_oxygens_on_Si": 0.27, "share_of_its_oxygens_on_Hf": 0.64}, "Y": {"effective_coordination_number": 4.9, "oxygen_bond_angstrom": 2.249, "share_of_its_oxygens_on_Si": 0.45, "share_of_its_oxygens_on_Hf": 0.55}}, "Si_O_Si_bridges": 40, "oxygens_on_one_Si": 16, "O_O_bonds": 0}, "structure_from_the_learned_potentials": {"cell_angstrom": [10.5, 10.5, 29.0], "elements": "Si Si O O Si O O Si O Si Si Si O O O O Si Si O O O O Si O O O O O Si O Si O O O O O Si O Si O Si O O O O O O O O O Si O Si Si Si Si O Si O O O O O Si Si O O O O O O Si O O O O O O Hf O O O O O Hf O O Hf O Hf O O Hf O O O Hf Hf O Hf Hf O O Hf O O O O Hf Hf O Hf Hf Hf O O O O Hf O O O O O O O Hf O Hf Hf O O Hf O O O O Hf Hf Hf O Hf O O Y Ta O Ta Y O O O O O Y O Y O Ta O O O O O Ta O O O", "tags": "100111101110010111010010101001011010100111000111111010001110000100111010112212212112222221111121121222211212222121211112221111112122212121211122111111111111111111111111", "positions_angstrom": [[3.089, 3.453, 15.676], [10.06, 7.42, 6.175], [2.42, 7.739, 7.313], [3.644, 7.909, 9.61], [1.377, 0.797, 11.797], [0.588, 3.436, 9.376], [6.447, 6.546, 9.489], [6.4, 3.985, 6.721], [10.341, 4.826, 11.61], [2.708, 7.868, 14.888], [7.062, 1.381, 12.62], [7.18, 6.887, 5.869], [9.618, 8.591, 7.227], [5.517, 8.124, 12.37], [2.889, 2.609, 8.237], [2.69, 3.714, 14.062], [0.632, 3.474, 10.998], [7.386, 5.168, 9.345], [6.654, 5.325, 5.779], [2.137, 3.749, 11.551], [2.307, 5.9, 5.518], [6.117, 7.909, 5.138], [5.149, 4.414, 11.058], [0.992, 3.598, 6.712], [4.207, 4.079, 9.825], [8.722, 7.001, 5.309], [0.925, 7.033, 10.539], [6.251, 1.048, 8.285], [8.091, 9.01, 7.592], [4.83, 5.923, 11.478], [3.432, 8.661, 8.164], [2.116, 0.732, 10.361], [4.246, 7.142, 14.598], [0.709, 1.144, 8.159], [0.245, 2.007, 11.65], [4.889, 4.062, 7.291], [9.971, 6.256, 10.798], [2.571, 5.163, 7.992], [4.986, 8.916, 5.763], [8.896, 5.693, 9.704], [1.492, 0.051, 9.036], [2.936, 9.42, 14.665], [0.806, 8.001, 5.271], [0.138, 6.085, 6.936], [6.625, 2.439, 6.14], [6.094, 9.122, 14.615], [6.938, 0.969, 10.974], [0.776, 9.762, 12.033], [1.585, 6.981, 14.194], [6.682, 4.253, 10.508], [3.067, 3.006, 12.645], [2.778, 10.134, 8.156], [0.314, 8.562, 10.949], [1.266, 2.675, 8.046], [3.678, 4.028, 8.358], [6.469, 0.862, 6.66], [6.655, 6.408, 14.235], [5.698, 7.706, 13.94], [3.088, 5.743, 18.243], [7.447, 4.266, 7.921], [7.717, 10.283, 6.604], [4.834, 8.659, 7.369], [3.55, 8.438, 5.076], [6.712, 0.111, 9.621], [1.484, 5.181, 6.766], [7.299, 7.582, 7.354], [2.585, 1.429, 12.747], [7.975, 9.683, 9.068], [2.654, 7.732, 20.182], [5.354, 0.035, 5.736], [0.069, 2.94, 14.959], [2.321, 7.546, 5.699], [7.95, 7.738, 20.285], [9.412, 7.738, 11.404], [3.72, 4.293, 23.872], [6.165, 7.787, 23.92], [0.277, 9.325, 18.169], [6.485, 6.035, 22.108], [7.602, 0.788, 22.388], [8.101, 2.41, 18.108], [3.764, 6.032, 21.912], [0.02, 4.258, 19.905], [7.942, 9.579, 18.396], [9.018, 9.535, 21.911], [7.602, 4.286, 22.394], [8.972, 7.788, 23.869], [3.719, 0.788, 23.863], [2.353, 7.784, 22.39], [6.16, 0.783, 23.913], [6.666, 4.081, 18.426], [6.985, 4.697, 16.555], [2.83, 9.496, 18.236], [9.426, 9.488, 19.748], [6.512, 0.468, 16.561], [8.966, 0.79, 23.864], [5.179, 7.75, 20.066], [1.555, 7.827, 18.444], [10.266, 6.035, 23.497], [4.457, 4.379, 15.791], [2.353, 4.287, 22.394], [5.018, 9.533, 23.492], [6.484, 2.538, 22.106], [1.238, 9.536, 22.11], [6.656, 7.854, 18.638], [7.495, 2.929, 12.727], [6.164, 4.282, 23.924], [5.684, 1.315, 13.561], [9.012, 2.541, 21.912], [5.016, 6.034, 23.5], [2.35, 0.787, 22.392], [3.763, 2.543, 21.913], [9.398, 6.094, 19.725], [7.605, 7.785, 22.393], [4.074, 2.452, 19.839], [1.234, 6.035, 22.103], [5.493, 9.56, 18.374], [1.897, 4.314, 16.415], [8.598, 8.393, 15.558], [9.326, 2.525, 19.75], [8.97, 4.293, 23.87], [3.766, 9.533, 21.907], [1.233, 2.536, 22.102], [2.686, 0.765, 20.238], [0.009, 7.738, 20.023], [2.572, 4.382, 20.257], [10.399, 0.822, 19.809], [4.44, 6.236, 16.641], [9.191, 5.384, 15.043], [10.265, 9.535, 23.499], [4.178, 5.916, 19.932], [0.915, 7.783, 23.92], [0.909, 0.787, 23.921], [5.015, 2.536, 23.498], [6.051, 7.442, 16.68], [0.913, 4.283, 23.92], [7.956, 4.328, 20.043], [3.722, 7.786, 23.862], [4.023, 9.52, 19.827], [10.264, 2.536, 23.497], [7.954, 6.57, 15.949], [0.509, 5.996, 18.197], [7.902, 10.181, 15.214], [6.489, 9.534, 22.1], [9.012, 6.038, 21.911], [1.476, 0.742, 18.232], [6.609, 0.672, 18.513], [5.228, 0.753, 20.022], [9.413, 2.375, 16.234], [6.614, 3.878, 14.413], [5.19, 4.142, 20.084], [5.6, 5.895, 18.435], [0.5, 9.368, 9.533], [5.554, 2.394, 18.262], [9.6, 0.555, 16.21], [0.643, 5.024, 14.432], [7.806, 2.394, 15.365], [4.576, 0.282, 15.083], [0.139, 2.815, 17.915], [5.275, 7.609, 10.555], [3.321, 1.901, 15.91], [7.831, 0.91, 20.179], [4.62, 3.437, 12.288], [2.682, 2.71, 18.406], [2.717, 7.45, 16.516], [1.502, 4.304, 18.52], [5.693, 9.405, 10.009], [8.073, 0.3, 13.34], [8.283, 6.526, 18.067]]}, "structure_after_r2SCAN": {"cell_angstrom": [10.5, 10.5, 29.0], "elements": "Si Si O O Si O O Si O Si Si Si O O O O Si Si O O O O Si O O O O O Si O Si O O O O O Si O Si O Si O O O O O O O O O Si O Si Si Si Si O Si O O O O O Si Si O O O O O O Si O O O O O O Hf O O O O O Hf O O Hf O Hf O O Hf O O O Hf Hf O Hf Hf O O Hf O O O O Hf Hf O Hf Hf Hf O O O O Hf O O O O O O O Hf O Hf Hf O O Hf O O O O Hf Hf Hf O Hf O O Y Ta O Ta Y O O O O O Y O Y O Ta O O O O O Ta O O O", "tags": "100111101110010111010010101001011010100111000111111010001110000100111010112212212112222221111121121222211212222121211112221111112122212121211122111111111111111111111111", "positions_angstrom": [[3.529, 3.326, 15.51], [10.06, 7.42, 6.175], [2.42, 7.739, 7.313], [3.661, 7.911, 9.61], [1.428, 0.745, 11.773], [0.621, 3.433, 9.39], [6.471, 6.522, 9.427], [6.4, 3.985, 6.721], [10.404, 4.817, 11.59], [3.418, 7.768, 14.732], [7.42, 1.388, 12.509], [7.18, 6.887, 5.869], [9.618, 8.591, 7.227], [6.038, 8.048, 12.2], [2.889, 2.609, 8.237], [3.1, 3.626, 13.935], [0.664, 3.432, 11.016], [7.434, 5.161, 9.324], [6.654, 5.325, 5.779], [2.168, 3.711, 11.594], [2.307, 5.9, 5.518], [6.117, 7.909, 5.138], [5.196, 4.422, 11.004], [0.992, 3.598, 6.712], [4.197, 4.212, 9.8], [8.722, 7.001, 5.309], [0.969, 7.008, 10.479], [6.251, 1.048, 8.285], [8.091, 9.01, 7.592], [4.9, 5.916, 11.512], [3.432, 8.661, 8.164], [2.143, 0.699, 10.327], [4.953, 7.015, 14.444], [0.709, 1.144, 8.159], [0.294, 1.944, 11.612], [4.889, 4.062, 7.291], [10.029, 6.226, 10.775], [2.571, 5.163, 7.992], [4.986, 8.916, 5.763], [8.938, 5.685, 9.684], [1.484, 0.038, 9.02], [3.666, 9.308, 14.452], [0.806, 8.001, 5.271], [0.138, 6.085, 6.936], [6.625, 2.439, 6.14], [6.714, 9.11, 14.408], [7.069, 0.911, 10.94], [0.863, 9.696, 12.014], [2.282, 6.906, 14.02], [6.721, 4.247, 10.466], [3.214, 2.879, 12.518], [2.778, 10.134, 8.156], [0.363, 8.53, 10.924], [1.266, 2.675, 8.046], [3.678, 4.028, 8.358], [6.469, 0.862, 6.66], [7.369, 6.398, 13.968], [6.356, 7.673, 13.756], [3.879, 5.546, 17.895], [7.447, 4.266, 7.921], [7.717, 10.283, 6.604], [4.834, 8.659, 7.369], [3.55, 8.438, 5.076], [6.729, 0.089, 9.601], [1.484, 5.181, 6.766], [7.299, 7.582, 7.354], [2.682, 1.342, 12.666], [7.989, 9.658, 9.065], [3.324, 7.772, 19.807], [5.354, 0.035, 5.736], [0.583, 2.921, 14.406], [2.321, 7.546, 5.699], [8.636, 7.825, 19.978], [9.48, 7.695, 11.416], [4.401, 4.36, 23.565], [6.846, 7.854, 23.613], [0.899, 9.422, 17.793], [7.166, 6.102, 21.801], [8.282, 0.854, 22.081], [8.674, 2.533, 17.864], [4.445, 6.099, 21.604], [0.675, 4.322, 19.627], [8.6, 9.653, 18.055], [9.699, 9.602, 21.604], [8.283, 4.354, 22.087], [9.653, 7.855, 23.562], [4.4, 0.855, 23.556], [3.034, 7.852, 22.082], [6.841, 0.85, 23.606], [7.274, 4.147, 18.236], [7.17, 4.897, 16.282], [3.478, 9.626, 17.885], [10.083, 9.596, 19.42], [7.199, 0.538, 16.274], [9.647, 0.856, 23.557], [5.824, 7.882, 19.799], [2.201, 7.964, 18.093], [10.947, 6.102, 23.19], [4.93, 4.165, 15.553], [3.034, 4.354, 22.087], [5.699, 9.6, 23.184], [7.164, 2.604, 21.798], [1.919, 9.603, 21.803], [7.298, 7.95, 18.383], [7.858, 2.93, 12.492], [6.845, 4.349, 23.616], [6.115, 1.43, 13.562], [9.693, 2.608, 21.604], [5.696, 6.101, 23.192], [3.031, 0.854, 22.085], [4.444, 2.61, 21.606], [10.091, 6.184, 19.453], [8.286, 7.852, 22.086], [4.702, 2.503, 19.535], [1.915, 6.102, 21.795], [6.13, 9.662, 18.054], [2.374, 4.28, 16.18], [9.286, 8.303, 15.266], [9.982, 2.608, 19.438], [9.651, 4.36, 23.562], [4.447, 9.6, 21.6], [1.914, 2.603, 21.795], [3.359, 0.83, 19.929], [0.674, 7.863, 19.697], [3.228, 4.456, 19.977], [11.066, 0.916, 19.449], [5.274, 6.048, 16.408], [9.964, 5.126, 15.459], [10.946, 9.602, 23.192], [4.809, 6.016, 19.634], [1.596, 7.85, 23.612], [1.59, 0.854, 23.614], [5.696, 2.603, 23.191], [6.756, 7.489, 16.446], [1.594, 4.35, 23.612], [8.61, 4.394, 19.802], [4.403, 7.853, 23.555], [4.667, 9.621, 19.503], [10.945, 2.603, 23.189], [8.584, 6.524, 15.755], [1.242, 6.094, 17.961], [8.57, 10.124, 15.03], [7.17, 9.601, 21.793], [9.693, 6.104, 21.604], [2.096, 0.844, 17.796], [7.275, 0.772, 18.239], [5.912, 0.831, 19.744], [10.018, 2.638, 15.845], [6.877, 3.781, 14.17], [5.844, 4.189, 19.784], [6.321, 6.023, 18.294], [0.488, 9.359, 9.52], [6.15, 2.456, 17.947], [10.112, 0.77, 15.878], [1.21, 5.039, 14.239], [8.329, 2.74, 15.198], [5.178, 0.207, 15.073], [0.716, 2.915, 17.59], [5.346, 7.583, 10.504], [3.615, 1.744, 15.769], [8.515, 0.936, 19.868], [4.746, 3.257, 12.06], [3.287, 2.763, 18.132], [3.424, 7.401, 16.349], [2.135, 4.367, 18.252], [5.674, 9.414, 9.953], [8.506, 0.363, 13.189], [8.916, 6.493, 17.823]]}, "run_times": ["melt and quench of 2 cells with the learned potential PET-MAD, 64 runs (168 atoms): 2,266 to 6,217 s each on 4 vCPUs (AMD EPYC, Intel Xeon).", "r²SCAN relaxation, 128 runs (168 atoms): 132 to 744 s each on 16 vCPUs (AMD EPYC, Intel Xeon).", "HSE06 single point, 4 runs (168 atoms): 416 to 631 s each on 16 vCPUs (AMD EPYC)."]}